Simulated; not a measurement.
{"formula": "HfRu3Al2", "space_group": "P4/mmm", "property": "Mössbauer parameters", "of": {"nucleus": "99Ru"}, "method": {"name": "r²SCAN", "program": "dft", "known_error": "In our tests its isomer shifts missed 11 measured ones by 0.06 mm/s on average, of a range of 1.9."}, "notes": ["The parameters are for atoms at rest. Velocities are for the γ ray of 89.4 keV. The coupling is eQVzz, for the excited level's tabulated quadrupole moment Q of +231 mb (Stone, IAEA, INDC(NDS)-0833, 2021). A site's number counts its element's sites in the structure's order.", "The isomer shift is against Ru metal, from the density at the nucleus by a straight line that is fitted to the measured shifts of 11 sites. Four of those are complex ions, which we calculated in salts of our own choice. We haven't compared this nucleus's calculated couplings with measured ones.", "Spin–orbit coupling is left out, which can move the gradients at and beside Hf. In our tests it moved some heavy elements' by next to nothing, and Bi's in Bi₂Se₃ by over half."], "values": {"sites": {"Ru1": {"isomer_shift_mm_per_s": -0.43, "quadrupole_coupling_mm_per_s": -0.21, "Vzz_1e21_V_per_m2": -2.71, "asymmetry": 0, "Vzz_axis": "along c (towards a neighbouring Ru)"}, "Ru2": {"isomer_shift_mm_per_s": -0.26, "quadrupole_coupling_mm_per_s": 0.04, "Vzz_1e21_V_per_m2": 0.53, "asymmetry": 0, "Vzz_axis": "along c (towards a neighbouring Ru)"}}, "mean_isomer_shift_mm_per_s": -0.32}, "structure": {"cell": {"a": 3.1, "c": 9.066}, "sites": [["Hf", "1a", 0, 0, 0], ["Ru", "1d", 0.5, 0.5, 0.5], ["Ru", "2h", 0.5, 0.5, 0.1797], ["Al", "2g", 0, 0, 0.3419]], "relaxed_in": "r²SCAN", "starting_structure": "a calculated one from the Alexandria database"}, "ground_state": {"method": "r²SCAN", "program": "dft", "energy_above_hull_meV_per_atom": 28, "magnetic_order": "none"}, "notes_on_the_results": {"notes": ["At Ru1, a coarser mesh of k-points changes the quadrupole coupling by 0.01 mm/s.", "By Löwdin's projections, Ru1's d orbitals hold 7.60 electrons, and dxy + dx²−y² − (dxz + dyz)/2 − dz² is 0.00, with z along the axis of Vzz; Ru2's d orbitals hold 7.52 electrons, and dxy + dx²−y² − (dxz + dyz)/2 − dz² is −0.02, with z along the axis of Vzz. These counts move charge from anions to cations, so they compare only between sites with like neighbours, and to about 0.03 electron. A positive imbalance makes Vzz more positive, but uneven p orbitals, which aren't counted, often outweigh it."]}, "run_times": {"this_property": ["r²SCAN single point with electric field gradients (6 atoms, 4,332 k-points): 11 s on 16 vCPUs (AMD EPYC).", "r²SCAN single point with electric field gradients (6 atoms, 2,000 k-points): 19 s on 4 vCPUs (AMD EPYC).", "r²SCAN single point (6 atoms, 968 k-points): 16 s on 4 vCPUs (AMD EPYC).", "Together these used 5.3 vCPU-minutes."]}}